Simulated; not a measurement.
{"formula": "Pd5Bi2", "space_group": "Cccm", "property": "orbital make-up of the electronic states", "method": {"name": "r²SCAN, with Löwdin's projections of the states", "program": "our DFT code", "known_error": "In our tests on 61 crystals, our DFT code and VASP agreed within 0.05 eV on a centre and 1 point on a share nine times in ten, but another choice of orbitals often changes a share by 10 to 60% of itself, and typically moves a centre by 0.1 eV, or by 0.3 for an early metal's d and 0.7 for a metal's p."}, "notes": ["Our DFT code projects the states on free atoms' orbitals, made orthogonal by Löwdin's method, and our own script averages over energy, so counts and shares are approximate.", "A shell's centre is the mean energy of the middle 80% of its filled states, over all its element's atoms, and its marks are the means around their 10% and 90% points. Its count includes its share of the bonds, so a formally empty shell has one too.", "Energies are from the Fermi level, and states are counted down to −12 eV, or −17 for Bi 6s and Bi 6p. A shell may have gaps between its marks, so its centre is a mean and needn't be a level. Weight in a distant band can pull a mark far out, and the centre too.", "Densities of states are of both spins, and are converged to about 5%, except beside narrow peaks and in dips. Those at the Fermi level are averaged over about 0.1 eV, so beside a steep edge they take in its tail.", "The rest of the states lies in shells that aren't named, such as most elements' outer s, or in no orbital, as between the atoms. Most metals' empty p shells aren't projected on, so their neighbours' counts and shares take in part of that weight.", "These states are calculated without spin–orbit coupling, which would split Bi 6p."], "values": {"filled_shells": {"Pd 4d": {"electrons_per_atom": 9.4, "centre_eV": -2.73, "lower_mark_eV": -4.6, "upper_mark_eV": -1.1}, "Bi 6s": {"electrons_per_atom": 1.8, "centre_eV": -11.22, "lower_mark_eV": -12.4, "upper_mark_eV": -3.6}, "Bi 6p": {"electrons_per_atom": 3.0, "centre_eV": -3.99, "lower_mark_eV": -5.8, "upper_mark_eV": -0.7}}, "states_at_the_fermi_level_per_eV_per_atom": 0.49, "mean_states_per_eV_per_atom_in_ranges_from_the_fermi_level": {"−1.5 to 0 eV": 0.89, "−0.3 to 0 eV": 0.6, "0 to 0.3 eV": 0.48, "0 to 1.5 eV": 0.4}, "shares_at_the_fermi_level_percent": {"Pd 4d": 56, "Bi 6p": 30, "Bi 6s": 4, "the rest": 11}, "states_at_the_fermi_level_per_eV_per_atom_of_its_element": {"Pd 4d": 0.38, "Bi 6s": 0.069, "Bi 6p": 0.51}}, "structure": {"cell": {"a": 6.824, "b": 12.725, "c": 5.846}, "sites": [["Pd", "4a", 0, 0, 0.25], ["Pd", "8h", 0, 0.228, 0.25], ["Pd", "8l", 0.2113, 0.3803, 0], ["Bi", "8l", 0.2048, 0.6063, 0]], "relaxed_in": "r²SCAN", "starting_structure": "a calculated one from the Alexandria database"}, "ground_state": {"method": "r²SCAN", "program": "our DFT code", "energy_above_hull_meV_per_atom": 27, "magnetic_order": "none"}, "notes_on_the_results": {"notes": ["Within 1.5 eV of the Fermi level the density of states, per eV and atom and averaged over about 0.1 eV, is highest (1.83) at the lower end of that range. Within 1.5 eV of the Fermi level it is lowest (0.30) at +0.90 eV.", "The remaining notes are on the crystal's structure and ground state.", "The crystal lies 27 meV per atom above another structure of this formula, one from the Materials Project in space group C2/m."]}, "run_times": {"this_property": ["Our DFT code, r²SCAN single point with density of states (14 atoms, 6×6×6 k-mesh, 11×11×11 k-mesh for the density of states): 47 s on 16 vCPUs (Intel Xeon)."]}}